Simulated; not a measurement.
{"formula": "Cd4Te3Se", "space_group": "Pmm2", "property": "point defect", "of": {"defect": "Nd on Cd's site", "site": ["Cd", "1b", 0, 0.5, 0.0353]}, "method": {"name": "r²SCAN+rVV10 supercell at one k-point, searched from several starting structures in PBEsol, corrected for its size, and set against HSE06's band edges, with the 4f electrons of Nd held in the core, as many as Nd³⁺ has", "program": "VASP 6.6.1, with our DFT code for the band edges and the permittivity, and pydefect 0.10.1 for the correction", "known_error": "This sort of defect wasn't checked systematically, but donors' levels deeper than 0.1 eV were 0.4 eV from measured ones on average, and anion vacancies' 0.6 eV; any level at which the 4f shell of Nd gains or loses an electron is missing, and so is any charge that needs one; formation energies were 0.5 eV off for Schottky and Frenkel pairs, nearly all in halides, and a like calculation of neutral oxygen vacancies was 0.8 eV off."}, "notes": ["Charges from +1 to −1 were calculated, in a supercell of 48 atoms whose images lie 11.1 Å apart. There, at one mean-value k-point, away from Γ, VASP relaxed 13 defect structures with PBEsol, and then, with r²SCAN+rVV10, the best at each charge that the defect held. A relaxation stops, often at its first step in the second functional, once it is predicted to gain under 4 meV more in the first or 8 meV in the second, and that gain is counted. One that runs out of steps may have up to 50 meV left. The size correction (after Kumagai and Oba) uses a static permittivity of 10.4 to 10.5 by axis. Of three sites it is on the one that is lowest at a charge of +1, by 0.21 and 0.44 eV in PBEsol. Its other charges were started only there, and on another site its levels may differ.", "Only the nearest neighbours are listed, so longer bonds may be left out.", "The remaining notes are on the crystal's structure and ground state.", "Without spin–orbit coupling, a narrow gap in r²SCAN+rVV10 of a compound of Sb, Te, Hg or Tl can be too wide as well as too narrow.", "With spin–orbit coupling a gap in r²SCAN+rVV10 is usually too narrow, so it needn't be nearer the real one than the gap without."], "caution": "Some of these results are doubtful; see the notes after them.", "structure": {"cell": {"a": 4.538, "b": 9.084, "c": 6.394}, "sites": [["Cd", "1a", 0, 0, 0], ["Cd", "1b", 0, 0.5, 0.0353], ["Cd", "2h", 0.5, 0.2618, 0.5], ["Te", "1c", 0.5, 0, 0.2603], ["Te", "2g", 0, 0.2581, 0.7595], ["Se", "1d", 0.5, 0.5, 0.2581]], "relaxed_in": "r²SCAN+rVV10", "starting_structure": "a calculated one from the Materials Project"}, "values": {"host_band_gap_eV": 1.39, "stable_charges": [1, 0], "transition_levels": [{"charges": "+1/0", "above_valence_band_eV": 1.38, "below_conduction_band_eV": 0.01, "kind": "shallow donor"}], "formation_energy_with_fermi_level_at_valence_band_top_eV": {"+1": 0.38, "0": 1.76}, "formation_energy_with_fermi_level_in_mid_gap_eV": 1.08, "growth_for_these_energies": {"favours_the_defect": "most", "chemical_potentials_from_elements_at_0_K_eV": {"Nd": -3.39, "Cd": 0.0}, "in_equilibrium_with": ["the phases into which the crystal would decompose, in its place", "elemental Cd", "solid CdSe from the Materials Project", "solid Nd₂Se₃ (structure by analogy)"]}}, "ground_state": {"method": "r²SCAN+rVV10", "program": "our DFT code", "energy_above_hull_meV_per_atom": 8, "magnetic_order": "none"}, "notes_on_the_results": {"notes": ["Aligned by the mean electrostatic potential, HSE06's valence-band top lies 0.22 eV below r²SCAN+rVV10's, and its conduction-band bottom 0.20 eV above r²SCAN+rVV10's, whose gap is 0.97 eV with the supercell's settings. These values leave out spin–orbit coupling, which narrows the ground state's gap by 0.21 eV. Unless it is said below, a deep level stays put while those edges move, so its depth changes by that edge's shift.", "The level (+1/0) is shallow: no deeper state of its electron was found by a search that began in PBEsol, and a hydrogen-like model with a calculated band mass of 0.11 free-electron masses binds it by roughly 0.013 eV.", "At a charge of +1, it has 2 Se at 2.81 Å and 2 Te at 3.02 Å, where Cd had 2 Se at 2.68 Å and 2 Te at 2.82 Å.", "These energies put the crystal 8 meV per atom above its competing phases of other formulas, which is within the functional's error, so it is taken as level with them, which narrows the chemical potentials' range or fixes them.", "The 4f electrons of Nd are held in the core, so any band edge, level or trapping that they would bring is left out. At a charge of −1 the extra electrons spread widely from each of the search's usual starting structures that settled in PBEsol, whose conduction band lies too low. So four distorted starting structures were relaxed again at a k-point where that band lies 0.53 eV higher. The lowest structure that kept those electrons localised was relaxed in r²SCAN+rVV10 at the usual k-point, and kept them there too.", "With the Fermi level at the valence-band top, the formation energy is 4.19 eV at a charge of −1. By these runs that charge is never stable, and in a larger cell the defect may not keep it."]}, "run_times": {"this_property": ["Our DFT code, r²SCAN single point, 2 runs (8 atoms): 12 s (36 k-points) and 19 s (140 k-points) on 4 vCPUs.", "Our DFT code, r²SCAN single point with band energies, 3 runs (8 atoms): from 8 s (36 k-points, bands at 4 k-points) to 22 s (36 k-points, bands at 78 k-points) on 4 vCPUs, summing to 50 s.", "Our DFT code, HSE06 single point with band energies (8 atoms, 72 k-points, bands at 1 k-point): 98 s on 16 vCPUs (AMD EPYC).", "Our DFT code, r²SCAN DFPT Γ-point phonons, permittivity and Born charges with their ground state (8 atoms, 96 k-points, 350-point k-mesh for the density and further k-points of its own for the field's response): 18 min on 4 vCPUs (Intel Xeon 6975P-C).", "pydefect, finite-size charge corrections, 14 runs: 1 to 3 s each on 4 vCPUs (AMD EPYC), summing to 27 s.", "Its runs, timed or not, include those on the perfect crystal, and any on an element, but not those behind its hull of competing phases."]}}